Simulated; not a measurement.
{"formula": "AlF3", "space_group": "Cmcm", "property": "point defect", "of": {"defect": "interstitial Cu"}, "method": {"name": "r²SCAN supercell at one k-point, searched from several starting structures in PBEsol, corrected for its size, and set against HSE06's band edges", "program": "VASP 6.6.1, with our DFT code for the band edges and the permittivity, and pydefect 0.10.1 for the correction", "known_error": "This sort of defect wasn't checked systematically, but donors' levels deeper than 0.1 eV were 0.4 eV from measured ones on average, and anion vacancies' 0.6 eV; formation energies were 0.5 eV off for Schottky and Frenkel pairs, nearly all in halides, and a like calculation of neutral oxygen vacancies was 0.8 eV off."}, "notes": ["Charges from +3 to −1 were calculated, in a supercell of 72 atoms whose images lie 9.9 Å apart. There, at one mean-value k-point, away from Γ, VASP relaxed 16 defect structures with PBEsol, and then, with r²SCAN, the best at each charge that the defect held. A relaxation stops, often at its first step in the second functional, once it is predicted to gain under 4 meV more in the first or 8 meV in the second, and that gain is counted. One that runs out of steps may have up to 50 meV left. The size correction (after Kumagai and Oba) uses a static permittivity of 4.1 to 4.3 by axis.", "Where Cu has a partly filled d or f shell, its levels are less sure, since r²SCAN misplaces such a shell.", "The remaining notes are on the crystal's structure and ground state.", "A real form can lie above another if it is made at high pressure or temperature. DFT can also misrank two forms, as r²SCAN puts rutile above anatase, and hcp Co above bcc.", "The gap of a halide in r²SCAN is typically 25 to 35% too narrow, by our tests."], "caution": "Some of these results are doubtful; see the notes after them.", "values": {"host_band_gap_eV": 10.26, "stable_charges": [2, 1, 0, -1], "transition_levels": [{"charges": "+2/+1", "above_valence_band_eV": 2.19, "below_conduction_band_eV": 8.06}, {"charges": "+1/0", "above_valence_band_eV": 6.93, "below_conduction_band_eV": 3.32}, {"charges": "0/-1", "above_valence_band_eV": 9.18, "below_conduction_band_eV": 1.07}], "formation_energy_with_fermi_level_at_valence_band_top_eV": {"+2": -5.24, "+1": -3.04, "0": 3.89, "-1": 13.07}, "formation_energy_with_fermi_level_in_mid_gap_eV": 2.09, "growth_for_these_energies": {"favours_the_defect": "most", "chemical_potentials_from_elements_at_0_K_eV": {"Cu": 0.0}, "in_equilibrium_with": ["elemental Cu"]}, "unpaired_electrons": {"+2": 1, "+1": 0, "0": 1, "-1": 0}, "capture_of_a_carrier": {"charge_before": 0, "captures": "hole", "zero_phonon_line_eV": 6.93, "relaxation_energy_eV": 1.53, "mean_phonon_energy_meV": null, "huang_rhys_factor": null, "classical_barrier_to_nonradiative_capture_eV": null, "emission_peak_if_radiative_eV": 5.4, "emission_width_at_300_K_eV": 0.73}}, "structure": {"cell": {"a": 6.927, "b": 11.936, "c": 7.083}, "sites": [["Al", "4a", 0, 0, 0], ["Al", "8d", 0.25, 0.25, 0], ["F", "4c", 0, 0.0274, 0.25], ["F", "8f", 0, 0.2861, 0.0355], ["F", "8g", 0.2223, 0.7269, 0.25], ["F", "16h", 0.1841, 0.1051, 0.5313]], "relaxed_in": "r²SCAN", "starting_structure": "a measured one from the Crystallography Open Database"}, "ground_state": {"method": "r²SCAN", "program": "our DFT code", "energy_above_hull_meV_per_atom": 8, "magnetic_order": "none"}, "notes_on_the_results": {"notes": ["Aligned by the mean electrostatic potential, HSE06's valence-band top lies 1.17 eV below r²SCAN's, and its conduction-band bottom 0.16 eV above r²SCAN's, whose gap is 8.92 eV with the supercell's settings. Unless it is said below, a deep level stays put while those edges move, so its depth changes by that edge's shift.", "At a charge of +1, it has 6 F at 2.31 to 2.62 Å. At a charge of 0, with one unpaired electron and 81% of the atoms' spin on one Cu, it has 16 F at 2.98 to 3.49 Å. At a charge of +2, with one unpaired electron and 77% of the atoms' spin on one Cu, it has 5 F at 1.96 to 2.29 Å. At a charge of −1, it has 16 F at 3.08 to 3.52 Å.", "At a charge of 0 the defect can capture a hole from the valence-band top, which frees 6.93 eV. The atoms then rearrange, by 13.6 amu^½ Å in mass-weighted distance, and give 1.53 eV to phonons, so the emission peaks at 5.40 eV. Of that relaxation, 0.64 eV is the correction for the cell's size, mostly for the ions' polarisation beyond it. The motion and its forces are only those within the cell. An atom moves by 1.5 Å or more, so that distance is too long if a like site lies nearer. By the forces that set off that motion, the phonons' mean energy is 43 meV, and so the Huang–Rhys factor is 35. That makes the band 0.60 eV wide at half its height in the cold, and 0.73 eV at 300 K. The two states' parabolas cross 4.8 eV up, which is the classical barrier to capture without light. Any error in HSE06's gap passes into these energies. One pair of parabolas doesn't describe so long a move, so the phonons' energy, the Huang–Rhys factor and the barrier can't be trusted. The hole is taken from its band's edge, though by this method it first traps itself in this crystal, by 1.66 eV, which would lower the zero-phonon line by as much. In our tests in GaN, this method's emission peaks were 0.15 to 0.9 eV too low.", "With the Fermi level at the valence-band top, the formation energy is −4.24 eV at a charge of +3. By these runs that charge is never stable, and in a larger cell the defect may not keep it.", "With the Fermi level less than 3.04 eV above the valence-band top its energy is below zero, so it would form until it had pushed the Fermi level back.", "The size correction reaches 2.2 eV, so the energy at a charge of +2 is less sure. Each charge's spin was chosen in PBEsol, at a k-point that splits degenerate levels, so a higher one may be the true one. Only its likeliest places were calculated, so a lower one may have been missed. Only the nearest neighbours are listed, so longer bonds may be left out. HSE06 often makes so wide a gap too narrow, by a few tenths of an eV or, in the widest, by over 2 eV, so levels may lie further from one edge or both than is given, and one just inside the true gap may be missed. The edges' error also passes into the formation energies of charged states, and of those with a shallow or localised carrier.", "The remaining notes are on the crystal's structure and ground state.", "The crystal lies 8 meV per atom above another structure of this formula, a measured one (COD 1000467) in space group R-3c."]}, "run_times": {"this_property": ["Our DFT code, r²SCAN single point (24 atoms, 36 k-points): 9 s on 4 vCPUs (AMD EPYC).", "Our DFT code, HSE06 single point with band energies (24 atoms, 3×3×3 k-mesh, bands at 1 k-point): 30 s on 16 vCPUs (AMD EPYC).", "Our DFT code, r²SCAN single point with band energies (24 atoms, 84 k-points, bands at 4 k-points): 16 s on 4 vCPUs (AMD EPYC).", "Our DFT code, r²SCAN DFPT Γ-point phonons, permittivity and Born charges with their ground state (24 atoms, 36 k-points, further k-points of its own for the field's response): 34 s on 16 vCPUs (AMD EPYC).", "pydefect, finite-size charge corrections, 20 runs: 2 to 5 s each on 4 vCPUs (AMD EPYC), summing to 48 s.", "Its runs, timed or not, include those on the perfect crystal, and any on an element, but not those behind its hull of competing phases."]}}